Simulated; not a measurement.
{"formula": "TlCaI3", "space_group": "Cmcm", "property": "orbital make-up of the electronic states", "method": {"name": "r²SCAN+rVV10, with Löwdin's projections of the states", "program": "our DFT code", "known_error": "In our tests on 61 crystals, our DFT code and VASP agreed within 0.05 eV on a centre and 1 point on a share nine times in ten, but another choice of orbitals often changes a share by 10 to 60% of itself, and typically moves a centre by 0.1 eV, or by 0.3 for an early metal's d and 0.7 for a metal's p."}, "notes": ["Our DFT code projects the states on free atoms' orbitals, made orthogonal by Löwdin's method, and our own script averages over energy, so counts and shares are approximate.", "A shell's centre is the mean energy of the middle 80% of its filled states, over all its element's atoms, and its marks are the means around their 10% and 90% points. Its count includes its share of the bonds, so a formally empty shell has one too.", "Energies are from the valence-band top, and states are counted down to −17 eV. A shell may have gaps between its marks, so its centre is a mean and needn't be a level. Weight in a distant band can pull a mark far out, and the centre too.", "The shares of the highest filled and the lowest empty state are means over any states that are degenerate with them. Those within 0.3 eV can differ, since a flatter band nearby can outweigh that state.", "The rest of the states lies in shells that aren't named, such as most elements' outer s, or in no orbital, as between the atoms. Most metals' empty p shells aren't projected on, so their neighbours' counts and shares take in part of that weight.", "The empty d shell of Ca is projected on for the shares, and not for the counts.", "The d shell of Ca is wide enough to take in part of the neighbours' states, so its weight in the filled states can be too high.", "These states are calculated without spin–orbit coupling, which would split I 5p and Tl 6p.", "The remaining notes are on the crystal's structure and ground state.", "Without spin–orbit coupling, the gap in r²SCAN+rVV10 of a halide of Tl or Pb is typically about 10% too narrow.", "With spin–orbit coupling a gap in r²SCAN+rVV10 is usually too narrow, so it needn't be nearer the real one than the gap without."], "structure": {"cell": {"a": 4.523, "b": 14.877, "c": 11.571}, "sites": [["Tl", "4c", 0, 0.2541, 0.25], ["Ca", "4a", 0, 0, 0], ["I", "4c", 0, 0.9277, 0.25], ["I", "8f", 0, 0.3608, 0.5544]], "relaxed_in": "r²SCAN+rVV10", "starting_structure": "a calculated one from the Materials Project"}, "values": {"filled_shells": {"Tl 6s": {"electrons_per_atom": 2.0, "centre_eV": -3.79, "lower_mark_eV": -4.6, "upper_mark_eV": -0.5}, "Tl 6p": {"electrons_per_atom": 0.9, "centre_eV": null, "lower_mark_eV": null, "upper_mark_eV": -1.0}, "I 5p": {"electrons_per_atom": 5.5, "centre_eV": -1.32, "lower_mark_eV": -2.6, "upper_mark_eV": -0.4}}, "shares_within_0.3_eV_of_the_valence_band_top_percent": {"I 5p": 83, "Tl 6s": 14, "Ca 3d": 2, "Tl 6p": 1, "the rest": 1}, "shares_within_0.3_eV_of_the_conduction_band_bottom_percent": {"Tl 6p": 48, "Ca 3d": 32, "I 5p": 5, "the rest": 15}, "shares_of_the_highest_filled_state_percent": {"I 5p": 87, "Tl 6s": 12, "the rest": 1}, "shares_of_the_lowest_empty_state_percent": {"Tl 6p": 39, "Ca 3d": 36, "I 5p": 3, "the rest": 22}}, "ground_state": {"method": "r²SCAN+rVV10", "program": "our DFT code", "energy_above_hull_meV_per_atom": 0, "magnetic_order": "none"}, "notes_on_the_results": {"notes": ["Part of Tl 6p lies far down, among the s bands, which pull its lower mark down to −11.6 eV, and can pull its centre too, which comes out at −3.43 eV, so neither is given as a value."]}, "run_times": {"this_property": ["Our DFT code, r²SCAN+rVV10 single point with density of states, 2 runs (10 atoms, 108 k-points, 845-point k-mesh for the density of states): 38 to 51 s each on 16 vCPUs (Intel Xeon).", "Of these, the runs added for the analysis of the shells (methods run: r²SCAN+rVV10) used 10 vCPU-minutes.", "Of these, the runs added for the analysis of the band edges (methods run: r²SCAN+rVV10) used 14 vCPU-minutes.", "A calculation may also rest on runs that weren't added for it."]}}